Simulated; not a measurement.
{"formula": "Ni3Cu", "space_group": "Pmm2", "property": "Bader charges", "method": {"name": "r²SCAN, with Bader's analysis of the density", "program": "our DFT code", "known_error": "In our tests on over 100 crystals, our DFT code's and VASP's mean charges of an element differed by 0.01 e in the median, and by about 0.3 e at most, in perchlorates, where our DFT code's match a calculation with all the electrons."}, "notes": ["A Bader charge is not an oxidation state: in a salt it's usually smaller, and in an alloy it also counts how the atoms share the space.", "Our own script averages the atoms' charges, and gives any maximum of the density on a bond between two like atoms of a non-metal or metalloid to those atoms.", "Electrons between the atoms, as in an electride, count as an atom's unless the density has a maximum there.", "The remaining notes are on the crystal's structure and ground state.", "r²SCAN can give a metal moments that are too large, or that the real one lacks, and can choose the wrong order."], "caution": "The crystal's structure or ground state is in some doubt; see the notes after the results.", "values": {"mean_charges_e": {"Ni": -0.01, "Cu": 0.04}, "mean_basin_volumes_Å3": {"Ni": 10.8, "Cu": 10.6}}, "structure": {"cell": {"a": 2.463, "b": 4.054, "c": 4.301}, "sites": [["Ni", "1a", 0, 0, 0], ["Ni", "1b", 0, 0.5, 0.3255], ["Ni", "1c", 0.5, 0, 0.4945], ["Cu", "1d", 0.5, 0.5, 0.8259]], "relaxed_in": "r²SCAN", "starting_structure": "a calculated one from the Alexandria database"}, "ground_state": {"method": "r²SCAN", "program": "our DFT code", "energy_above_hull_meV_per_atom": 65, "magnetic_order": "ferromagnetic"}, "notes_on_the_results": {"notes": ["The remaining notes are on the crystal's structure and ground state.", "Another structure of this formula, one from Alexandria in space group R-3m, lies 39 meV per atom below the crystal."]}, "run_times": {"this_property": ["Our DFT code, r²SCAN single point with Bader charges (4 atoms, 4,800 k-points, spin-polarised): 73 s on 16 vCPUs (AMD EPYC)."]}}